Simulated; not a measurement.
{"formula": "LiGa(SeO4)2", "space_group": "C2/m", "property": "band gap", "method": {"name": "HSE06, without phonons or spin–orbit coupling, but for the values that name the coupling", "program": "dft", "known_error": "In our tests on crystals other than halides to which it gave 4 to 6 eV, HSE06 missed 14 measured band gaps by 0.4 eV on average, nearly always too narrow, and 28 edges of absorption by as much, either way."}, "notes": ["Coordinates of k are in the reciprocal axes of the conventional cell."], "values": {"band_gap_eV": 4.63, "gap_type": "indirect", "valence_top_at": "zone-boundary point k = (1, 0, 0)", "conduction_bottom_at": "Γ", "least_direct_gap_eV": 4.72, "least_direct_gap_at": "Γ", "band_gap_with_spin_orbit_eV": 4.63}, "structure": {"cell": {"a": 8.071, "b": 5.388, "c": 6.548, "beta": 92.1}, "sites": [["Li", "2a", 0, 0, 0], ["Ga", "2c", 0, 0, 0.5], ["Se", "4i", 0.3479, 0, 0.2627], ["O", "4i", 0.2437, 0, 0.05], ["O", "4i", 0.2368, 0, 0.4697], ["O", "8j", 0.0279, 0.2519, 0.7236]], "relaxed_in": "r²SCAN", "starting_structure": "a calculated one, made by putting other elements into a structure from the Materials Project or the Crystallography Open Database and relaxing it with the learned potential PET-OMat"}, "ground_state": {"method": "r²SCAN", "program": "dft", "energy_above_hull_meV_per_atom": 2, "band_gap_eV": 3.35, "magnetic_order": "none"}, "notes_on_the_results": {"notes": ["Spin–orbit coupling doesn't change the gap in r²SCAN on this structure, and so is taken not to change HSE06's."]}, "run_times": {"this_property": ["HSE06 single point with band energies (12 atoms, 45 k-points, bands at 4 k-points): 14 s on 16 vCPUs (Intel Xeon).", "r²SCAN+SOC single point with band energies (12 atoms, 60 k-points, with a search for the band edges over many further k-points): 17 s on 16 vCPUs (Intel Xeon).", "Together these used 8.3 vCPU-minutes.", "Of these, the runs added for a study of the band edges with spin–orbit coupling (methods run: r²SCAN+SOC) used 4.5 vCPU-minutes.", "A calculation may also rest on runs that weren't added for it."]}}